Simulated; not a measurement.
{"series": "ZrO2 with n Ga on cation sites and n Nb on cation sites, in a cell of 32 formula units, stress-free", "what_changes": "the number n", "about": "These values are gathered from the members' own records, and the series may have further members that aren't given here. A pair of members is compared in the methods that have both. The methods disagree on it if two put it in opposite orders, each by more than any stated margin, and it's otherwise too close to tell if one is within that margin. Signs are counted likewise. A percentage is null where the mean size is within the margin. Agreement between methods doesn't show that they're right.", "quantities": [{"quantity": "the monoclinic (P2₁/c) phase's energy over the polar phase's, in meV per formula unit", "methods_and_checks": ["DFT, from structures that the learned potential PET-MAD proposed. Each semilocal functional has its own relaxations, and any other method is a single point on those of r²SCAN+rVV10. The nearest checks against measurements follow, for r²SCAN+rVV10. The tetragonal phase's energy over the monoclinic's at 0 K, against the heats of that change in hot HfO2 and ZrO2: 28% too high on 2 values (mark 30%); the change is 98% off. This missed our marks. Whether the dopants with which one lab found a high remanent polarisation (Y, La, Sr, Ba, Nd, Sm and Er) favour polar over monoclinic HfO2, at 6.25%, more than those with a low one (Al, Ga, In, Mg, Co and Ni): 42 of 42 pairs go the right way. This met our marks. The order within either group wasn't tested. Which way HfO2's phases move with more Y, Sr, Ba, Mg or Ce, against experiment: 5 of 6 go the right way. This met our marks. The wrong one is Mg's."], "members": [{"member": "n = 0 (Zr32O64)", "r²SCAN+rVV10": -34.2, "r²SCAN": -50.4, "PBEsol": -52.7, "LDA": -39.5, "HSE06": -62.7, "RPA@r²SCAN": -39.3}, {"member": "n = 1 (Zr30GaNbO64)", "r²SCAN+rVV10": -34.0, "r²SCAN": -49.4, "PBEsol": -51.8, "LDA": -39.5, "HSE06": -61.1}, {"member": "n = 2 (Zr28Ga2Nb2O64)", "r²SCAN+rVV10": -29.9, "r²SCAN": -45.0, "PBEsol": -47.4, "LDA": -35.7, "HSE06": -57.7}, {"member": "n = 4 (Zr24Ga4Nb4O64)", "note": "No value, as the polar phase relaxed to a structure nearer to the tetragonal phase."}], "agreement": {"margin": 2.0, "all methods": {"on_each_member's_sign": {"agree": 3, "disagree": 0}, "on_each_pair's_order": {"agree": 2, "disagree": 0, "too_close_to_tell": 1}}, "r²SCAN against r²SCAN+rVV10": {"on_each_member's_sign": {"agree": 3, "disagree": 0}, "on_each_pair's_order": {"agree": 2, "disagree": 0, "too_close_to_tell": 1}, "mean_difference": -15.6, "mean_absolute_difference_as_percent_of_the_mean_size": 47.6, "mean_absolute_difference_in_changes_between_members_as_percent_of_their_mean_size": 25.6}, "PBEsol against r²SCAN+rVV10": {"on_each_member's_sign": {"agree": 3, "disagree": 0}, "on_each_pair's_order": {"agree": 2, "disagree": 0, "too_close_to_tell": 1}, "mean_difference": -17.9, "mean_absolute_difference_as_percent_of_the_mean_size": 54.8, "mean_absolute_difference_in_changes_between_members_as_percent_of_their_mean_size": 23.3}, "LDA against r²SCAN+rVV10": {"on_each_member's_sign": {"agree": 3, "disagree": 0}, "on_each_pair's_order": {"agree": 2, "disagree": 0, "too_close_to_tell": 1}, "mean_difference": -5.53, "mean_absolute_difference_as_percent_of_the_mean_size": 16.9, "mean_absolute_difference_in_changes_between_members_as_percent_of_their_mean_size": 11.6}, "HSE06 against r²SCAN+rVV10": {"on_each_member's_sign": {"agree": 3, "disagree": 0}, "on_each_pair's_order": {"agree": 2, "disagree": 0, "too_close_to_tell": 1}, "mean_difference": -27.8, "mean_absolute_difference_as_percent_of_the_mean_size": 85.0, "mean_absolute_difference_in_changes_between_members_as_percent_of_their_mean_size": 32.6}}}, {"quantity": "the tetragonal (P4₂/nmc) phase's energy over the polar phase's, in meV per formula unit", "methods_and_checks": ["DFT, from structures that the learned potential PET-MAD proposed. Each semilocal functional has its own relaxations, and any other method is a single point on those of r²SCAN+rVV10. The nearest checks against measurements follow, for r²SCAN+rVV10. The tetragonal phase's energy over the monoclinic's at 0 K, against the heats of that change in hot HfO2 and ZrO2: 28% too high on 2 values (mark 30%); the change is 98% off. This missed our marks. Whether the dopants with which one lab found a high remanent polarisation (Y, La, Sr, Ba, Nd, Sm and Er) favour polar over monoclinic HfO2, at 6.25%, more than those with a low one (Al, Ga, In, Mg, Co and Ni): 42 of 42 pairs go the right way. This met our marks. The order within either group wasn't tested. Which way HfO2's phases move with more Y, Sr, Ba, Mg or Ce, against experiment: 5 of 6 go the right way. This met our marks. The wrong one is Mg's."], "members": [{"member": "n = 0 (Zr32O64)", "r²SCAN+rVV10": 26.8, "r²SCAN": 30.4, "PBEsol": 26.0, "LDA": 10.1, "HSE06": 31.7, "RPA@r²SCAN": 24.3}, {"member": "n = 1 (Zr30GaNbO64)", "r²SCAN+rVV10": 8.9, "r²SCAN": 11.8, "PBEsol": 10.3, "LDA": -4.4, "HSE06": 13.6}, {"member": "n = 2 (Zr28Ga2Nb2O64)", "r²SCAN+rVV10": -0.6, "r²SCAN": 0.1, "PBEsol": 2.8, "LDA": -8.5, "HSE06": 2.2}, {"member": "n = 4 (Zr24Ga4Nb4O64)", "note": "No value, as the polar phase relaxed to a structure nearer to the tetragonal phase."}], "agreement": {"margin": 2.0, "all methods": {"on_each_member's_sign": {"agree": 1, "disagree": 2}, "on_each_pair's_order": {"agree": 3, "disagree": 0}}, "r²SCAN against r²SCAN+rVV10": {"on_each_member's_sign": {"agree": 2, "disagree": 0, "too_close_to_tell": 1}, "on_each_pair's_order": {"agree": 3, "disagree": 0}, "mean_difference": 2.4, "mean_absolute_difference_as_percent_of_the_mean_size": 19.8, "mean_absolute_difference_in_changes_between_members_as_percent_of_their_mean_size": 10.6}, "PBEsol against r²SCAN+rVV10": {"on_each_member's_sign": {"agree": 2, "disagree": 0, "too_close_to_tell": 1}, "on_each_pair's_order": {"agree": 3, "disagree": 0}, "mean_difference": 1.33, "mean_absolute_difference_as_percent_of_the_mean_size": 15.4, "mean_absolute_difference_in_changes_between_members_as_percent_of_their_mean_size": 15.3}, "LDA against r²SCAN+rVV10": {"on_each_member's_sign": {"agree": 1, "disagree": 1, "too_close_to_tell": 1}, "on_each_pair's_order": {"agree": 3, "disagree": 0}, "mean_difference": -12.6, "mean_absolute_difference_as_percent_of_the_mean_size": 104.4, "mean_absolute_difference_in_changes_between_members_as_percent_of_their_mean_size": 32.1}, "HSE06 against r²SCAN+rVV10": {"on_each_member's_sign": {"agree": 2, "disagree": 0, "too_close_to_tell": 1}, "on_each_pair's_order": {"agree": 3, "disagree": 0}, "mean_difference": 4.13, "mean_absolute_difference_as_percent_of_the_mean_size": 34.2, "mean_absolute_difference_in_changes_between_members_as_percent_of_their_mean_size": 7.7}}}, {"quantity": "the polar phase's gap, in eV", "methods_and_checks": ["DFT, from structures that the learned potential PET-MAD proposed. Each semilocal functional has its own relaxations, and any other method is a single point on those of r²SCAN+rVV10. The gap counts a defect's level. The nearest checks against measurements follow. The HSE06 gap, against a film of Hf0.5Zr0.5O2: 6% too high on 1 value (mark 10%). This met our marks."], "members": [{"member": "n = 0 (Zr32O64)", "r²SCAN+rVV10": 4.4, "r²SCAN": 4.4, "PBEsol": 3.87, "LDA": 3.9, "HSE06": 5.52, "G₀W₀@r²SCAN": 5.76}, {"member": "n = 1 (Zr30GaNbO64)", "r²SCAN+rVV10": 3.54, "r²SCAN": 3.56, "PBEsol": 3.13, "LDA": 3.13, "HSE06": 4.64}, {"member": "n = 2 (Zr28Ga2Nb2O64)", "r²SCAN+rVV10": 3.62, "r²SCAN": 3.63, "PBEsol": 3.19, "LDA": 3.21, "HSE06": 4.73}, {"member": "n = 4 (Zr24Ga4Nb4O64)", "note": "No value, as the polar phase relaxed to a structure nearer to the tetragonal phase."}], "agreement": {"margin": 0.03, "all methods": {"on_each_member's_sign": {"agree": 3, "disagree": 0}, "on_each_pair's_order": {"agree": 3, "disagree": 0}}, "r²SCAN against r²SCAN+rVV10": {"on_each_member's_sign": {"agree": 3, "disagree": 0}, "on_each_pair's_order": {"agree": 3, "disagree": 0}, "mean_difference": 0.01, "mean_absolute_difference_as_percent_of_the_mean_size": 0.3, "mean_absolute_difference_in_changes_between_members_as_percent_of_their_mean_size": 2.3}, "PBEsol against r²SCAN+rVV10": {"on_each_member's_sign": {"agree": 3, "disagree": 0}, "on_each_pair's_order": {"agree": 3, "disagree": 0}, "mean_difference": -0.457, "mean_absolute_difference_as_percent_of_the_mean_size": 11.9, "mean_absolute_difference_in_changes_between_members_as_percent_of_their_mean_size": 14.0}, "LDA against r²SCAN+rVV10": {"on_each_member's_sign": {"agree": 3, "disagree": 0}, "on_each_pair's_order": {"agree": 3, "disagree": 0}, "mean_difference": -0.44, "mean_absolute_difference_as_percent_of_the_mean_size": 11.4, "mean_absolute_difference_in_changes_between_members_as_percent_of_their_mean_size": 10.5}, "HSE06 against r²SCAN+rVV10": {"on_each_member's_sign": {"agree": 3, "disagree": 0}, "on_each_pair's_order": {"agree": 3, "disagree": 0}, "mean_difference": 1.11, "mean_absolute_difference_as_percent_of_the_mean_size": 28.8, "mean_absolute_difference_in_changes_between_members_as_percent_of_their_mean_size": 2.3}}}, {"quantity": "the barrier to uniform reversal by the tetragonal structure, in meV per formula unit", "methods_and_checks": ["DFT, from structures that the learned potential PET-MAD proposed. Each semilocal functional has its own relaxations, and any other method is a single point on those of r²SCAN+rVV10. A barrier is its top over the starting state, so it leaves out the larger climb from any lower structure on the way. Barriers have no measured values. The nearest checks against measurements follow, for r²SCAN+rVV10. The steepest slope of a uniform reversal's energy against its polarisation, on the route where it's least, against the coercive fields along c of (111) HfO2 films with Ce, Y or Zr: 7.7 times as large on 5 values (mark 50%). This missed our marks. Films switch by nuclei and moving walls."], "members": [{"member": "n = 0 (Zr32O64)", "r²SCAN+rVV10": 42.2, "r²SCAN": 40.8, "PBEsol": 41.5, "LDA": 39.0, "HSE06": 41.1, "RPA@r²SCAN": 45.6}, {"member": "n = 1 (Zr30GaNbO64)", "r²SCAN+rVV10": 27.3, "r²SCAN": 25.2, "PBEsol": 28.0, "LDA": 27.3, "HSE06": 25.1}, {"member": "n = 2 (Zr28Ga2Nb2O64)", "r²SCAN+rVV10": 20.5, "r²SCAN": 18.0, "PBEsol": 21.8, "LDA": 22.9, "HSE06": 17.2}, {"member": "n = 4 (Zr24Ga4Nb4O64)", "note": "No value, as the polar phase relaxed to a structure nearer to the tetragonal phase."}], "agreement": {"margin": 2.0, "all methods": {"on_each_member's_sign": {"agree": 3, "disagree": 0}, "on_each_pair's_order": {"agree": 3, "disagree": 0}}, "r²SCAN against r²SCAN+rVV10": {"on_each_member's_sign": {"agree": 3, "disagree": 0}, "on_each_pair's_order": {"agree": 3, "disagree": 0}, "mean_difference": -2.0, "mean_absolute_difference_as_percent_of_the_mean_size": 6.7, "mean_absolute_difference_in_changes_between_members_as_percent_of_their_mean_size": 5.1}, "PBEsol against r²SCAN+rVV10": {"on_each_member's_sign": {"agree": 3, "disagree": 0}, "on_each_pair's_order": {"agree": 3, "disagree": 0}, "mean_difference": 0.433, "mean_absolute_difference_as_percent_of_the_mean_size": 3.0, "mean_absolute_difference_in_changes_between_members_as_percent_of_their_mean_size": 9.2}, "LDA against r²SCAN+rVV10": {"on_each_member's_sign": {"agree": 3, "disagree": 0}, "on_each_pair's_order": {"agree": 3, "disagree": 0}, "mean_difference": -0.267, "mean_absolute_difference_as_percent_of_the_mean_size": 6.2, "mean_absolute_difference_in_changes_between_members_as_percent_of_their_mean_size": 25.8}, "HSE06 against r²SCAN+rVV10": {"on_each_member's_sign": {"agree": 3, "disagree": 0}, "on_each_pair's_order": {"agree": 3, "disagree": 0}, "mean_difference": -2.2, "mean_absolute_difference_as_percent_of_the_mean_size": 7.3, "mean_absolute_difference_in_changes_between_members_as_percent_of_their_mean_size": 10.1}}}, {"quantity": "the barrier to uniform reversal across the cation planes, in meV per formula unit", "methods_and_checks": ["DFT, from structures that the learned potential PET-MAD proposed. Each semilocal functional has its own relaxations, and any other method is a single point on those of r²SCAN+rVV10. A barrier is its top over the starting state, so it leaves out the larger climb from any lower structure on the way. Barriers have no measured values. The nearest checks against measurements follow, for r²SCAN+rVV10. The steepest slope of a uniform reversal's energy against its polarisation, on the route where it's least, against the coercive fields along c of (111) HfO2 films with Ce, Y or Zr: 7.7 times as large on 5 values (mark 50%). This missed our marks. Films switch by nuclei and moving walls."], "members": [{"member": "n = 0 (Zr32O64)", "r²SCAN+rVV10": 129.1, "r²SCAN": 142.4, "PBEsol": 134.8, "LDA": 130.7, "HSE06": 163.8, "RPA@r²SCAN": 144.0}, {"member": "n = 1 (Zr30GaNbO64)", "r²SCAN+rVV10": 124.7, "r²SCAN": 138.7, "PBEsol": 129.9, "LDA": 125.1, "HSE06": 159.8}, {"member": "n = 2 (Zr28Ga2Nb2O64)", "r²SCAN+rVV10": 119.8, "r²SCAN": 134.5, "PBEsol": 123.6, "LDA": 119.5, "HSE06": 154.3}, {"member": "n = 4 (Zr24Ga4Nb4O64)", "note": "No value, as the polar phase relaxed to a structure nearer to the tetragonal phase."}], "agreement": {"margin": 2.0, "all methods": {"on_each_member's_sign": {"agree": 3, "disagree": 0}, "on_each_pair's_order": {"agree": 3, "disagree": 0}}, "r²SCAN against r²SCAN+rVV10": {"on_each_member's_sign": {"agree": 3, "disagree": 0}, "on_each_pair's_order": {"agree": 3, "disagree": 0}, "mean_difference": 14.0, "mean_absolute_difference_as_percent_of_the_mean_size": 11.2, "mean_absolute_difference_in_changes_between_members_as_percent_of_their_mean_size": 15.1}, "PBEsol against r²SCAN+rVV10": {"on_each_member's_sign": {"agree": 3, "disagree": 0}, "on_each_pair's_order": {"agree": 3, "disagree": 0}, "mean_difference": 4.9, "mean_absolute_difference_as_percent_of_the_mean_size": 3.9, "mean_absolute_difference_in_changes_between_members_as_percent_of_their_mean_size": 20.4}, "LDA against r²SCAN+rVV10": {"on_each_member's_sign": {"agree": 3, "disagree": 0}, "on_each_pair's_order": {"agree": 3, "disagree": 0}, "mean_difference": 0.567, "mean_absolute_difference_as_percent_of_the_mean_size": 0.6, "mean_absolute_difference_in_changes_between_members_as_percent_of_their_mean_size": 20.4}, "HSE06 against r²SCAN+rVV10": {"on_each_member's_sign": {"agree": 3, "disagree": 0}, "on_each_pair's_order": {"agree": 3, "disagree": 0}, "mean_difference": 34.8, "mean_absolute_difference_as_percent_of_the_mean_size": 27.9, "mean_absolute_difference_in_changes_between_members_as_percent_of_their_mean_size": 6.5}}}, {"quantity": "the barrier on the lowest free path found, in meV per formula unit", "methods_and_checks": ["DFT, from structures that the learned potential PET-MAD proposed. Each semilocal functional has its own relaxations, and any other method is a single point on those of r²SCAN+rVV10. A barrier is its top over the starting state, so it leaves out the larger climb from any lower structure on the way. On a free path the rows of atoms needn't reverse in step, so its barrier depends on the cell's size. The main method is r²SCAN+rVV10. The other methods have only the saddle that is highest in the main one. Barriers have no measured values. The nearest checks against measurements follow, for r²SCAN+rVV10. The steepest slope of a uniform reversal's energy against its polarisation, on the route where it's least, against the coercive fields along c of (111) HfO2 films with Ce, Y or Zr: 7.7 times as large on 5 values (mark 50%). This missed our marks. Films switch by nuclei and moving walls."], "members": [{"member": "n = 0 (Zr32O64)", "note": "Its rows are in step at its top.", "r²SCAN+rVV10": 42.2, "r²SCAN": 40.8, "PBEsol": 41.6, "LDA": 38.3, "HSE06": 40.9}, {"member": "n = 1 (Zr30GaNbO64)", "r²SCAN+rVV10": 21.2, "r²SCAN": 19.8, "PBEsol": 22.0, "LDA": 18.5, "HSE06": 20.1}, {"member": "n = 2 (Zr28Ga2Nb2O64)", "r²SCAN+rVV10": 15.9, "r²SCAN": 13.1, "PBEsol": 17.4, "LDA": 17.0, "HSE06": 12.7}, {"member": "n = 4 (Zr24Ga4Nb4O64)", "note": "No value, as the polar phase relaxed to a structure nearer to the tetragonal phase."}], "agreement": {"margin": 2.0, "all methods": {"on_each_member's_sign": {"agree": 3, "disagree": 0}, "on_each_pair's_order": {"agree": 2, "disagree": 0, "too_close_to_tell": 1}}, "r²SCAN against r²SCAN+rVV10": {"on_each_member's_sign": {"agree": 3, "disagree": 0}, "on_each_pair's_order": {"agree": 3, "disagree": 0}, "mean_difference": -1.87, "mean_absolute_difference_as_percent_of_the_mean_size": 7.1, "mean_absolute_difference_in_changes_between_members_as_percent_of_their_mean_size": 5.3}, "PBEsol against r²SCAN+rVV10": {"on_each_member's_sign": {"agree": 3, "disagree": 0}, "on_each_pair's_order": {"agree": 3, "disagree": 0}, "mean_difference": 0.567, "mean_absolute_difference_as_percent_of_the_mean_size": 3.7, "mean_absolute_difference_in_changes_between_members_as_percent_of_their_mean_size": 8.0}, "LDA against r²SCAN+rVV10": {"on_each_member's_sign": {"agree": 3, "disagree": 0}, "on_each_pair's_order": {"agree": 2, "disagree": 0, "too_close_to_tell": 1}, "mean_difference": -1.83, "mean_absolute_difference_as_percent_of_the_mean_size": 9.7, "mean_absolute_difference_in_changes_between_members_as_percent_of_their_mean_size": 19.0}, "HSE06 against r²SCAN+rVV10": {"on_each_member's_sign": {"agree": 3, "disagree": 0}, "on_each_pair's_order": {"agree": 3, "disagree": 0}, "mean_difference": -1.87, "mean_absolute_difference_as_percent_of_the_mean_size": 7.1, "mean_absolute_difference_in_changes_between_members_as_percent_of_their_mean_size": 8.0}}}, {"quantity": "the polarisation that reverses by the tetragonal structure, in μC/cm²", "methods_and_checks": ["DFT, from structures that the learned potential PET-MAD proposed. Each semilocal functional has its own relaxations, and any other method is a single point on those of r²SCAN+rVV10. The nearest checks against measurements follow, for r²SCAN+rVV10. The polarisation by the tetragonal route, against spontaneous ones inferred from Y-doped HfO2 films: 12% off on 3 values (mark 20%). This met our marks. That polarisation, against √3 times the remanent one of (111) HfO2 films with Ce, Y or Zr: 2.1 times as large on 5 values (mark 20%); the changes are 46% off; 2 of 2 go the right way. This missed our marks. A remanent value counts only the part of a film that is polar and switches."], "members": [{"member": "n = 0 (Zr32O64)", "r²SCAN+rVV10": 53.7, "r²SCAN": 51.7, "PBEsol": 54.5, "LDA": 56.4}, {"member": "n = 1 (Zr30GaNbO64)", "r²SCAN+rVV10": 51.2, "r²SCAN": 48.8, "PBEsol": 52.1, "LDA": 54.6}, {"member": "n = 2 (Zr28Ga2Nb2O64)", "r²SCAN+rVV10": 48.8, "r²SCAN": 45.6, "PBEsol": 49.8, "LDA": 52.6}, {"member": "n = 4 (Zr24Ga4Nb4O64)", "note": "No value, as the polar phase relaxed to a structure nearer to the tetragonal phase."}], "agreement": {"margin": 0.3, "all methods": {"on_each_member's_sign": {"agree": 3, "disagree": 0}, "on_each_pair's_order": {"agree": 3, "disagree": 0}}, "r²SCAN against r²SCAN+rVV10": {"on_each_member's_sign": {"agree": 3, "disagree": 0}, "on_each_pair's_order": {"agree": 3, "disagree": 0}, "mean_difference": -2.53, "mean_absolute_difference_as_percent_of_the_mean_size": 4.9, "mean_absolute_difference_in_changes_between_members_as_percent_of_their_mean_size": 24.5}, "PBEsol against r²SCAN+rVV10": {"on_each_member's_sign": {"agree": 3, "disagree": 0}, "on_each_pair's_order": {"agree": 3, "disagree": 0}, "mean_difference": 0.9, "mean_absolute_difference_as_percent_of_the_mean_size": 1.8, "mean_absolute_difference_in_changes_between_members_as_percent_of_their_mean_size": 4.1}, "LDA against r²SCAN+rVV10": {"on_each_member's_sign": {"agree": 3, "disagree": 0}, "on_each_pair's_order": {"agree": 3, "disagree": 0}, "mean_difference": 3.3, "mean_absolute_difference_as_percent_of_the_mean_size": 6.4, "mean_absolute_difference_in_changes_between_members_as_percent_of_their_mean_size": 22.4}}}, {"quantity": "the polarisation that reverses across the cation planes, in μC/cm²", "methods_and_checks": ["DFT, from structures that the learned potential PET-MAD proposed. Each semilocal functional has its own relaxations, and any other method is a single point on those of r²SCAN+rVV10. The nearest checks against measurements follow, for r²SCAN+rVV10. The polarisation by the tetragonal route, against spontaneous ones inferred from Y-doped HfO2 films: 12% off on 3 values (mark 20%). This met our marks. That polarisation, against √3 times the remanent one of (111) HfO2 films with Ce, Y or Zr: 2.1 times as large on 5 values (mark 20%); the changes are 46% off; 2 of 2 go the right way. This missed our marks. A remanent value counts only the part of a film that is polar and switches."], "members": [{"member": "n = 0 (Zr32O64)", "r²SCAN+rVV10": 66.5, "r²SCAN": 67.8, "PBEsol": 66.2, "LDA": 66.1}, {"member": "n = 1 (Zr30GaNbO64)", "r²SCAN+rVV10": 69.4, "r²SCAN": 71.1, "PBEsol": 69.0, "LDA": 68.5}, {"member": "n = 2 (Zr28Ga2Nb2O64)", "r²SCAN+rVV10": 72.6, "r²SCAN": 75.5, "PBEsol": 72.1, "LDA": 70.8}, {"member": "n = 4 (Zr24Ga4Nb4O64)", "note": "No value, as the polar phase relaxed to a structure nearer to the tetragonal phase."}], "agreement": {"margin": 0.3, "all methods": {"on_each_member's_sign": {"agree": 3, "disagree": 0}, "on_each_pair's_order": {"agree": 3, "disagree": 0}}, "r²SCAN against r²SCAN+rVV10": {"on_each_member's_sign": {"agree": 3, "disagree": 0}, "on_each_pair's_order": {"agree": 3, "disagree": 0}, "mean_difference": 1.97, "mean_absolute_difference_as_percent_of_the_mean_size": 2.8, "mean_absolute_difference_in_changes_between_members_as_percent_of_their_mean_size": 26.2}, "PBEsol against r²SCAN+rVV10": {"on_each_member's_sign": {"agree": 3, "disagree": 0}, "on_each_pair's_order": {"agree": 3, "disagree": 0}, "mean_difference": -0.4, "mean_absolute_difference_as_percent_of_the_mean_size": 0.6, "mean_absolute_difference_in_changes_between_members_as_percent_of_their_mean_size": 3.3}, "LDA against r²SCAN+rVV10": {"on_each_member's_sign": {"agree": 3, "disagree": 0}, "on_each_pair's_order": {"agree": 3, "disagree": 0}, "mean_difference": -1.03, "mean_absolute_difference_as_percent_of_the_mean_size": 1.5, "mean_absolute_difference_in_changes_between_members_as_percent_of_their_mean_size": 23.0}}}]}